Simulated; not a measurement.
{"film": "amorphous In–Si oxide (In:Si = 14:1)", "defect": "an oxygen vacancy", "series": "Oxygen vacancies in amorphous In–Si oxide (In:Si = 14:1), from site to site", "method": "Plane-wave PAW DFT in our DFT code, at the one k-point (¼, ¼, ¼) and at the film's own fixed lattice. r²SCAN found the structures, with the middle of a smooth cutoff at 330 eV in the searches and then at 540 eV. HSE06, DD-PBE0 and HISS are single points at those structures, at 510 eV. DD-PBE0 has 1/ε∞ = 0.252 of exact exchange, by the film's calculated ε∞, and HISS is a double range-separated hybrid. An even number of electrons was relaxed without spin, and then tested for a lower magnetic state in r²SCAN, but in the hybrids only at saddles with a narrow gap. \"HSE06, relaxed\" is no single point, but has each structure converged again in HSE06. At each charge DFT relaxed starting structures about the site, and for a full shell that stayed there a learned potential proposed more. The lowest form at the site was taken, which needn't be the lowest in the cell. Where hops were searched, it then settled, step by step, into any lower minimum that it reaches with its electrons kept, either over less than 0.2 eV or, if that minimum is no hop away, by a way no higher than its lowest hop. Values are for the settled form unless they say otherwise. A vacancy lies at that O site of the perfect film which is left over when all O are matched to those by the least movement, so it can move while trapped electrons stay on some of the same metals. An ionised one often settles at another site, and its main level then includes that move. Annealing, which wasn't done, would let an ionised one find lower sites and the glass close up further about it, and so raise its levels. Where no other start held two electrons, some moved metals or an O by 1 to 3 Å to make room for them, and how fast such a form arises is unknown. A formation energy has the Fermi level at the conduction edge, counts O from ½O₂ and H from ½H₂ at rest, and has Kumagai and Oba's correction for a charge's images. A level (q/q′) is the Fermi level at which those charges tie. Levels are counted from the same method's conduction edge in the perfect cell, with its atoms at rest, so a negative one is in the gap and a positive one in the band. That edge is at Γ, from a 2×2×2 mesh. Electrons that spread over more than a quarter of the atoms are the band's, and give no value. Atoms' shares and charges, lengths and harmonic wavenumbers are r²SCAN's. A free energy adds the ideal gas and three modes for each atom that comes or goes, and no other change in the film's vibrations or edges. To see whether the glass itself had relaxed, each full shell's form was undone, with any missing O put back in the best of up to 25 holes. A form one hop away wasn't, and may include such a gain. It's the end of one of the lowest few hops, and others may end lower. A metal counts as bonded to O and to H within 2.65 and 2.45 Å for In and 2.15 and 1.95 Å for Si. A bond to O is broken or made if it passes that by 0.15 Å on both sides. Coordinates are in Å from the O, the vacant site, the H or the middle of two H.", "film's_making": "The film is modelled by 6 cubic and periodic cells of 152 atoms, with no surface and no hydrogen of their own. They're fully oxidised (In at +3, Si at +4), so no cation dopes them, and they have no carriers. A learned potential cooled each from a melt, at 30 K/ps from 1,900 to 700 K, at no pressure. Its cations began mixed at random, and cells so small can't show whether they would separate. 1 more of this film's cells was dropped for beginning to crystallise. r²SCAN relaxed the cells to zero pressure, though a cube keeps a shear stress, mostly of 1 to 2 GPa, and aged them: it put a vacancy (neutral, and +2) or a proton at each O, or a hydride beside each metal atom, relaxed, undid that and relaxed again, and kept forms that were over 0.04 eV lower with no O–O or metal–metal bond. A wider search can still find lower ones. A sputtered or ALD film isn't made so, and its structure may differ.", "known_errors": "A random sample of defects was repeated, across some tens of amorphous oxides of In or Sn with various other cations. At the same structures, 34 r²SCAN levels differed in VASP by 0.03 eV, and 70 formation energies by 0.05 (root mean squares; 2 and 4% of the gap). From each method's conduction edge, 136 levels lay on average 0.53 eV higher in r²SCAN than in the RPA with G₀W₀'s edge, and 0.38 higher in HSE06 (20 and 14% of G₀W₀'s gap). DD-PBE0's and HISS's differed from the RPA's by 2 and 4% of it (root mean squares), though their gaps are 19 and 23% wider. None of those was a one-electron level, or that of a hydroxyl's own search. The following tests are of the same methods in amorphous In–Ga–Zn oxides, and not in this film. At 34 sites r²SCAN's search was repeated with twice the effort and another seed. Of their 60 forms, 49 kept their energy within 0.05 eV. Seven came out lower, by up to 0.4 eV (about 30% of r²SCAN's gap), and four higher, by up to 0.75. Forms in five compositions were relaxed again in cells eight times as large, in r²SCAN at the lower cutoff and with no new search. Some bare vacancies then gave their electrons to the band, and fell by 0.4 to 1.5 eV (30% of r²SCAN's gap or more), so the small cell can hold forms that a film wouldn't. They were all three neutral ones whose filled level lay within 0.3 eV of the conduction edge, three of 13 from there to 0.7, and seven of nine at +1 within 0.6, but none of 13 deeper forms. With electrons kept at the defect, 39 levels moved by 0.05 eV (root mean square; 4% of that gap), and 81 formation energies by 0.06, but 20 others, in which more than five atoms move over 0.5 Å, by 0.18 (15%). Where the ionised vacancy barely stays at its site, how far it settles depends on the search. ", "lab_check": "Nothing that this method gives for defects in this film has been checked against measurements. Against six measured amorphous oxides with Sn or Mg, HSE06's gaps were on average 31% too narrow, and HISS's and DD-PBE0's 12 and 15% off (root mean squares). What follows is of the same method in oxides of In, Ga and Zn alone. We found no measured thermodynamic level or formation energy of this defect in an amorphous film, so those and their trends with composition are unchecked. In crystalline ZnO, each method makes the vacancy deep, with no stable +1 charge, as is observed. Its filled level's depth there was 32% (1.0 eV) less than its absorption peak's energy in HSE06, which misses our bar of 0.8 eV, and 9 to 11% less in DD-PBE0 and HISS. With no bar set, 53 neutral vacancies' filled levels in amorphous InGaZnO₄ were compared with the mean optical depths of states in two sorts of transistor, which were put down to vacancies only by comparison with DFT. On average HSE06's were 17 and 31% too shallow, DD-PBE0's 36 and 13% too deep, and HISS's within 15%. HSE06's gap of amorphous InGaZnO₄ is 21% under measured ones, and DD-PBE0's and HISS's are 8 to 9% over.", "cell": {"atoms": "In56 Si4 O92", "side_Å": 12.56, "film's_density_g/cm³": 6.66}, "site": "cell 1, site 115 (In4), an O that was chosen at random, apart from its cell's others, but its defect then led to a lower form of the cell, in which it needn't be a typical one", "that_O_in_the_perfect_film": {"its_metals_(and_how_many_O_each_has)": "In at 2.09 Å (5 O), In at 2.19 Å (6 O), In at 2.23 Å (7 O), In at 2.27 Å (6 O)", "Bader_charge_e": -1.29, "electron's_potential_energy_over_the_mean_at_O_eV": -0.17, "atoms_within_3.5_Å_xyz": "O 0.00 0.00 0.00; In -1.50 0.17 1.45; In -0.76 0.05 -2.05; In 1.62 1.53 -0.12; In 1.07 -1.77 0.94; O 2.64 -0.52 0.14; O -0.21 2.19 -1.90; O -0.63 -1.58 2.38; O 0.91 -1.23 -2.61; O -1.60 -1.84 -1.83; O -2.48 1.78 0.47; O 2.02 1.51 1.99; O 2.24 1.14 -2.08"}, "cell's_gap_eV": {"r²SCAN": 1.07, "HSE06": 2.05, "DD-PBE0": 2.76, "HISS": 3.02, "HSE06, relaxed": 2.08}, "calculated_static_permittivity_in_the_correction": 15.2, "charges": [{"charge": "+2", "starting_structures": "31, of which 1 went to another place or bonding", "has_settled_at_another_O_site": {"its_metals_(and_how_many_O_each_has)": "In at 2.06 Å (5 O), In at 2.16 Å (5 O), In at 2.28 Å (6 O), In at 2.51 Å (6 O)", "Bader_charge_e": -1.27, "electron's_potential_energy_over_the_mean_at_O_eV": 0.3}, "from_the_chosen_site_Å": 5.59, "film's_change": {"furthest_move": "O by 3.13 Å", "move_over_0.5_Å": "4 O", "bonds_broken": "6 In–O", "bonds_made": "9 In–O"}, "atoms_within_3.5_Å_xyz": "O 0.61 -1.07 -1.01; In 0.00 -1.61 1.02; O -1.32 0.28 1.36; O -0.56 1.38 -1.67; In 1.63 0.83 -1.31; In -1.30 2.08 0.25; In -1.00 -0.51 -2.38; O 0.79 2.55 1.12; O 2.96 0.88 0.26; O 2.23 -1.94 1.02; O -2.03 -2.17 -1.50; O 0.19 -1.48 3.14", "formation_energy_eV": {"r²SCAN": 0.92, "HSE06": 1.02, "DD-PBE0": 1.66, "HISS": 2.12, "HSE06, relaxed": 1.08}, "of_which_the_images'_correction_in_r²SCAN_eV": 0.33, "formation_energy_at_the_chosen_site,_before_it_settles_eV": {"r²SCAN": 3.02, "HSE06": 3.05, "DD-PBE0": 3.69, "HISS": 4.18, "HSE06, relaxed": 3.09}}, {"charge": "+1", "starting_structures": "3, of which 2 gave electrons to the conduction band", "trapped_electrons": {"of_the_highest_filled_level": "In with 4 O has 24% (and gains 0.41 e), In with 5 O has 6% (and gains 0.14 e)", "closest_of_those_metals": "In–In at 3.68 Å, against 3.57 in the perfect film"}, "film's_change": {"furthest_move": "O by 2.06 Å", "move_over_0.5_Å": "8 O", "bonds_broken": "9 In–O", "bonds_made": "12 In–O"}, "trapped_electrons'_Kohn–Sham_level_eV": {"r²SCAN": -0.23, "HSE06": -0.59, "DD-PBE0": -1.23, "HISS": -1.05, "HSE06, relaxed": -0.67}, "formation_energy_eV": {"r²SCAN": 3.93, "HSE06": 3.91, "DD-PBE0": 4.25, "HISS": 4.75, "HSE06, relaxed": 3.94}, "of_which_the_images'_correction_in_r²SCAN_eV": 0.12}, {"charge": "0", "starting_structures": "36, of which 8 gave electrons to the conduction band", "trapped_electrons": {"of_the_highest_filled_level": "In with 4 O has 23% (and gains 0.77 e), In with 5 O has 8% (and gains 0.24 e)", "closest_of_those_metals": "In–In at 3.13 Å, against 3.57 in the perfect film"}, "film's_change": {"furthest_move": "In by 0.48 Å"}, "atoms_within_3.5_Å_xyz": "In -1.25 0.26 1.05; In -0.82 0.04 -2.05; In 1.67 1.62 -0.10; O 2.38 -0.53 0.18; In 1.09 -1.96 1.09; O -0.21 2.17 -1.89; O -0.59 -1.56 2.36; O 0.89 -1.22 -2.56; O -1.63 -1.87 -1.89; O -2.37 2.05 0.29; O 2.04 1.52 2.00; O 2.28 1.15 -2.03; O -1.12 1.55 2.74; O -3.16 -1.03 0.97", "trapped_electrons'_Kohn–Sham_level_eV": {"r²SCAN": -0.35, "HSE06": -0.8, "DD-PBE0": -1.45, "HISS": -1.26, "HSE06, relaxed": -0.79}, "formation_energy_eV": {"r²SCAN": 3.8, "HSE06": 3.62, "DD-PBE0": 3.65, "HISS": 4.19, "HSE06, relaxed": 3.61}}], "level_(+2/0)_from_the_conduction_edge_eV": {"r²SCAN": 1.44, "HSE06": 1.3, "DD-PBE0": 1.0, "HISS": 1.04, "HSE06, relaxed": 1.26}, "stable_charge_at_the_conduction_edge,_before_any_hop": {"r²SCAN": "+2", "HSE06": "+2", "DD-PBE0": "+2", "HISS": "+2", "HSE06, relaxed": "+2"}, "those_methods_agree_on_it": true, "levels_with_every_charge_at_the_chosen_site_eV": {"(+2/0)": {"r²SCAN": 0.39, "HSE06": 0.29, "DD-PBE0": -0.02, "HISS": 0.0, "HSE06, relaxed": 0.26}, "(+2/+1)": {"r²SCAN": 0.91, "HSE06": 0.86, "DD-PBE0": 0.56, "HISS": 0.57, "HSE06, relaxed": 0.85}, "(+1/0)": {"r²SCAN": -0.13, "HSE06": -0.28, "DD-PBE0": -0.6, "HISS": -0.56, "HSE06, relaxed": -0.33}}, "correlation_energy_U_there,_the_second_electron's_level_less_the_first's_eV": {"r²SCAN": -1.04, "HSE06": -1.14, "DD-PBE0": -1.15, "HISS": -1.13, "HSE06, relaxed": -1.18}, "notes": ["Adding this defect and undoing it lowered the cell by 0.10 eV in r²SCAN, so the search began again from the lower cell, in which the chosen O may have moved, and all values are counted from that.", "At charge +2, it settled further once its search was pooled with another in this cell.", "At charge +1, in r²SCAN and HSE06, the highest filled level lies over the conduction edge or within 0.6 eV of it, so in a larger cell the band may take its electrons.", "At charge 0, r²SCAN's search found a way under 0.2 eV high on which it gives electrons to the conduction band."], "note_on_the_runs": "A run of rough relaxations has up to four, with the time of all and the steps of the longest.", "run_times": ["rough r²SCAN relaxations of a search, in our DFT code, 69 runs (151 to 152 atoms): 55 to 2,758 s each on 4 vCPUs (AMD EPYC, AMD EPYC 9755, Intel Xeon).", "relaxations with a learned potential, and not DFT, 4 runs (151 atoms): 4 to 8 s each on one shared H100.", "r²SCAN relaxation and single point, in our DFT code, 6 runs (151 to 152 atoms): 135 to 297 s each on 8 vCPUs (AMD EPYC, AMD EPYC 9755, Intel Xeon, Intel Xeon 6975P-C).", "single points in HSE06, DD-PBE0, HISS, with the search for lower states, in our DFT code, 5 runs (151 to 152 atoms): 34 to 104 s each on one H100.", "HSE06 relaxation and single point, in our DFT code, 5 runs (151 to 152 atoms): 19 to 45 s each on one H100.", "the molecule O₂ in each method, in our DFT code (2 atoms): 72 s on one H200.", "r²SCAN force constants by finite differences, in our DFT code (152 atoms): 235 s on 8 vCPUs (AMD EPYC 9755).", "single points in r²SCAN, HSE06, DD-PBE0, HISS, with the search for lower states, in our DFT code (152 atoms): 115 s on one H100.", "single points in HSE06, with the search for lower states, in our DFT code (152 atoms): 33 s on one H100."]}